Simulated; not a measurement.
{"material": "amorphous SiO₂/largely crystalline HfO₂ with an oxide layer of 75% Sm and 25% Rb", "family": "dipole layers between amorphous silica and largely crystalline hafnia", "design": {"dopant": "Rb", "codopant": "Sm", "share": 75}, "added_cations_1e14_per_cm2": {"Rb": 1.81, "Sm": 5.44}, "method": "Learned potentials made this structure. NEP89 quenched the two films, and PET-MAD relaxed them, and then, with every mass set to 25 u, melted the middle of the stack at 5000 K, held it at 3200 K for 4.5 ps, cooled it to 1400 K in 9 ps and then to 100 K, and relaxed it. r²SCAN in our DFT code at 500 eV (PAW, Γ point, dipole correction) then relaxed it for up to 12 steps, towards 0.12 eV/Å. Atoms tagged 0 stayed where the potentials put them, and those tagged 2 moved as one body. The undoped stacks' and crystalline oxides' values were calculated beforehand in our DFT code, with the same PAW files. A threshold shift is the vacuum step of a blank, which is the same stack with a layer of HfO₂, less this stack's. The learned potential is poor for open 4f shells, so it melted Y in place of Sm, and only the DFT relaxation tells the two apart. There Sm is trivalent, with its 4f electrons held in the core, so their levels are left out of the gap.", "check_against_measurements": "This method missed its check: for six elements, differences between mean shifts were 0.32 V off, where 0.25 was allowed and predicting no change gives 0.44. That supports a large change's direction, and not its size. The other quantities are unchecked. No measured shift was compared for Rb. No measured shift was compared for Sm.", "limits": "There is no silicon channel, gate metal or fixed charge, and the layer was put at the interface by hand. The potentials have no explicit long-range electrostatics. PET-MAD's energies favour large dipoles more than r²SCAN's do, so it probably exaggerates differences between layers. The slab's free faces can set its gap. The melt's height is fixed by an assumed volume for each oxide, which the added thickness mostly repeats.", "note": "This is one small glass. Its step scatters from glass to glass by 0.6 to 1.2 V, depending on the layer, so only the mean of many is a prediction. A state's shares are as our DFT code divides it among the atoms, and another division would give other shares.", "caution": "Some of these results are doubtful; see the notes after them.", "zero_of_the_shifts": "The blank only adds HfO₂ to HfO₂, which should shift nothing, yet its vacuum step lies 0.26 ± 0.05 V from that of the stack with no layer, for an unknown cause. So the zero of these shifts is unsure by about that much, and those from the blank were mostly more negative than the measured ones.", "threshold_shift_of_all_cells_V": {"mean": -0.799, "standard_error": 0.088, "cells": 126, "mean_from_the_stack_with_no_layer": -0.53}, "r2SCAN": {"vacuum_step_hafnia_less_silica_eV": -0.8, "slab_gap_eV": 4.377, "highest_filled_state_shares": {"O": 0.94, "Si": 0.0, "Hf": 0.05, "Sm": 0.0, "Rb": 0.0}, "lowest_empty_state_shares": {"O": 0.64, "Si": 0.3, "Hf": 0.01, "Sm": 0.05, "Rb": 0.0}, "threshold_shift_V": -0.565, "largest_force_left_eV_per_angstrom": 0.092, "dopants": {"Rb": {"effective_coordination_number": 8.38, "oxygen_bond_angstrom": 3.083, "share_of_its_oxygens_on_Si": 0.53, "share_of_its_oxygens_on_Hf": 0.71}, "Sm": {"effective_coordination_number": 5.69, "oxygen_bond_angstrom": 2.359, "share_of_its_oxygens_on_Si": 0.48, "share_of_its_oxygens_on_Hf": 0.59}}, "Si_O_Si_bridges": 39, "oxygens_on_one_Si": 17, "O_O_bonds": 0}, "structure_from_the_learned_potentials": {"cell_angstrom": [10.5, 10.5, 29.0], "elements": "O O O O O Si Si O Si Si Si Si O O O O O O Si O O O Si O Si Si O Si Si O O O O O O Si O O O O Si O O O O Si Si Si O O O Si Si Si O O O O O O O Si O O O Si O O Si Si O O Hf O O O Hf Hf O O O O Hf O O Hf O O Hf O Hf O O O Hf O O O O O Hf Hf O O O O O O O Hf O O O O O O O Hf Hf Hf Hf O O O O O Hf O O Hf Hf O O Hf Hf O O Hf Hf O Hf Hf O O Sm O O Sm O O Sm O O O O Sm O O Sm Sm Rb Rb", "tags": "000111011101001011000011101100111010001100010100101011000010011110001111122112112121112111222211122221122222211211121122211122222212112112111221111111111111111111", "positions_angstrom": [[0.65, 7.372, 8.475], [7.923, 1.244, 8.703], [8.606, 9.774, 5.69], [1.287, 7.061, 15.202], [4.618, 2.056, 11.386], [7.235, 5.579, 9.668], [7.054, 9.508, 6.133], [5.92, 6.19, 10.403], [8.211, 2.873, 9.084], [5.283, 6.131, 11.888], [3.577, 5.791, 7.065], [4.982, 0.493, 11.271], [9.646, 9.429, 7.998], [1.666, 3.479, 5.138], [9.813, 8.063, 10.43], [0.365, 2.667, 7.236], [0.813, 5.712, 10.304], [2.66, 7.681, 10.151], [6.63, 6.561, 6.868], [2.725, 1.775, 6.76], [2.504, 6.864, 6.466], [7.392, 6.573, 8.313], [1.613, 2.836, 13.844], [3.17, 2.824, 13.384], [6.95, 10.195, 13.669], [6.426, 0.661, 8.441], [5.712, 0.361, 9.836], [9.993, 6.473, 10.888], [10.016, 9.482, 6.43], [9.395, 3.806, 5.366], [9.544, 2.909, 9.924], [8.607, 5.808, 10.5], [6.522, 6.333, 12.926], [0.58, 0.2, 6.247], [5.912, 0.193, 12.548], [1.262, 1.297, 7.25], [8.175, 3.65, 7.679], [7.003, 2.709, 5.439], [7.065, 3.937, 9.732], [2.445, 3.374, 10.893], [0.353, 3.848, 6.09], [1.536, 0.612, 8.678], [5.041, 6.431, 7.157], [6.464, 8.645, 14.009], [3.737, 4.37, 6.32], [3.092, 8.434, 11.582], [5.783, 1.675, 5.748], [3.136, 2.977, 5.754], [8.442, 10.477, 13.118], [4.432, 2.27, 5.021], [1.24, 2.013, 15.204], [7.929, 3.869, 6.092], [1.895, 6.488, 9.391], [3.683, 3.286, 11.879], [6.676, 9.743, 7.706], [6.801, 7.912, 5.963], [5.627, 1.62, 7.383], [6.175, 0.134, 5.307], [4.203, 7.341, 12.168], [0.434, 5.36, 6.706], [0.163, 8.031, 6.013], [10.197, 9.346, 9.504], [10.369, 10.401, 10.66], [4.533, 4.694, 12.112], [3.794, 9.876, 11.259], [0.928, 6.899, 6.919], [2.892, 5.455, 8.497], [7.207, 5.324, 5.981], [7.199, 7.174, 14.178], [0.678, 7.013, 16.724], [1.769, 6.548, 17.929], [0.241, 8.524, 17.08], [10.267, 2.332, 18.16], [1.48, 0.044, 21.966], [10.224, 8.149, 23.976], [6.746, 6.46, 20.324], [8.024, 4.686, 16.253], [3.227, 1.46, 22.449], [0.52, 2.167, 12.796], [1.233, 0.844, 17.926], [6.729, 0.091, 23.92], [2.966, 9.387, 19.424], [10.225, 6.709, 22.452], [8.224, 8.629, 18.84], [6.854, 0.392, 15.16], [6.71, 7.443, 18.35], [4.976, 7.824, 22.162], [7.923, 5.81, 18.043], [1.455, 0.111, 19.848], [9.199, 2.779, 16.516], [4.977, 9.297, 23.551], [8.488, 5.295, 21.966], [3.227, 0.091, 23.922], [8.474, 7.821, 22.164], [5.161, 10.104, 16.292], [5.301, 8.649, 19.24], [10.228, 10.234, 14.999], [6.723, 8.15, 23.979], [4.976, 2.575, 22.159], [6.728, 5.34, 23.921], [4.977, 4.046, 23.549], [1.568, 5.246, 19.701], [8.924, 4.355, 14.412], [10.23, 5.34, 23.926], [3.227, 5.342, 23.924], [3.228, 8.151, 23.976], [8.488, 0.044, 21.966], [1.479, 5.294, 21.967], [10.229, 0.089, 23.924], [10.369, 5.745, 14.299], [8.808, 3.302, 19.154], [8.477, 2.572, 22.164], [6.658, 8.657, 16.747], [10.264, 1.357, 20.233], [0.938, 3.853, 18.46], [1.476, 7.822, 22.165], [10.258, 6.639, 12.457], [3.498, 7.734, 18.495], [3.225, 6.711, 22.451], [6.724, 6.711, 22.452], [1.477, 9.296, 23.551], [6.521, 3.563, 16.708], [6.42, 3.858, 19.751], [8.725, 0.64, 18.079], [4.982, 0.048, 21.966], [10.229, 2.899, 23.973], [8.477, 9.295, 23.551], [6.725, 2.901, 23.975], [1.48, 2.572, 22.162], [1.479, 4.045, 23.551], [8.799, 10.19, 19.906], [3.229, 2.9, 23.976], [0.02, 9.277, 20.043], [4.906, 5.085, 19.9], [6.726, 1.462, 22.45], [10.181, 5.941, 20.215], [4.919, 6.251, 18.188], [8.48, 4.046, 23.55], [4.838, 0.024, 19.841], [6.733, 0.844, 20.231], [8.332, 5.067, 19.872], [10.228, 1.459, 22.449], [4.978, 5.296, 21.965], [3.181, 6.604, 20.281], [1.746, 10.284, 16.011], [6.904, 6.225, 15.452], [1.82, 8.71, 12.514], [8.76, 9.407, 16.634], [3.272, 4.086, 19.672], [1.296, 4.418, 14.093], [6.994, 2.248, 18.332], [3.254, 1.208, 20.356], [8.793, 7.578, 14.246], [5.219, 0.753, 17.938], [3.662, 8.696, 16.736], [9.506, 1.822, 14.489], [9.992, 5.906, 16.404], [3.693, 0.475, 15.419], [10.178, 9.035, 12.947], [0.84, 1.982, 10.471], [3.4, 2.957, 17.016], [3.898, 6.147, 14.97]]}, "structure_after_r2SCAN": {"cell_angstrom": [10.5, 10.5, 29.0], "elements": "O O O O O Si Si O Si Si Si Si O O O O O O Si O O O Si O Si Si O Si Si O O O O O O Si O O O O Si O O O O Si Si Si O O O Si Si Si O O O O O O O Si O O O Si O O Si Si O O Hf O O O Hf Hf O O O O Hf O O Hf O O Hf O Hf O O O Hf O O O O O Hf Hf O O O O O O O Hf O O O O O O O Hf Hf Hf Hf O O O O O Hf O O Hf Hf O O Hf Hf O O Hf Hf O Hf Hf O O Sm O O Sm O O Sm O O O O Sm O O Sm Sm Rb Rb", "tags": "000111011101001011000011101100111010001100010100101011000010011110001111122112112121112111222211122221122222211211121122211122222212112112111221111111111111111111", "positions_angstrom": [[0.65, 7.372, 8.475], [7.923, 1.244, 8.703], [8.606, 9.774, 5.69], [1.229, 6.562, 15.038], [4.335, 1.775, 11.282], [7.064, 5.469, 9.591], [7.054, 9.508, 6.133], [5.706, 6.053, 10.267], [8.122, 2.862, 9.086], [5.172, 5.861, 11.791], [3.577, 5.791, 7.065], [4.875, 0.269, 11.205], [9.646, 9.429, 7.998], [1.666, 3.479, 5.138], [9.525, 7.688, 10.262], [0.365, 2.667, 7.236], [0.565, 5.422, 9.98], [2.415, 7.401, 10.378], [6.63, 6.561, 6.868], [2.725, 1.775, 6.76], [2.504, 6.864, 6.466], [7.392, 6.573, 8.313], [1.52, 2.42, 13.797], [3.09, 2.551, 13.369], [6.851, 9.884, 13.522], [6.426, 0.661, 8.441], [5.706, 0.285, 9.817], [9.808, 6.137, 10.759], [10.016, 9.482, 6.43], [9.395, 3.806, 5.366], [9.379, 2.902, 10.036], [8.376, 5.504, 10.539], [6.489, 5.993, 12.718], [0.58, 0.2, 6.247], [5.765, 0.017, 12.522], [1.262, 1.297, 7.25], [8.175, 3.65, 7.679], [7.003, 2.709, 5.439], [6.833, 3.827, 9.584], [2.256, 3.288, 10.934], [0.353, 3.848, 6.09], [1.536, 0.612, 8.678], [5.041, 6.431, 7.157], [6.399, 8.312, 13.791], [3.737, 4.37, 6.32], [3.062, 8.203, 11.709], [5.783, 1.675, 5.748], [3.136, 2.977, 5.754], [8.302, 10.191, 12.889], [4.432, 2.27, 5.021], [1.155, 1.634, 15.168], [7.929, 3.869, 6.092], [1.817, 6.273, 9.449], [3.525, 3.055, 11.853], [6.676, 9.743, 7.706], [6.801, 7.912, 5.963], [5.627, 1.62, 7.383], [6.175, 0.134, 5.307], [4.136, 7.056, 12.21], [0.434, 5.36, 6.706], [0.163, 8.031, 6.013], [10.257, 8.833, 9.366], [10.665, 9.821, 10.534], [4.456, 4.415, 12.026], [3.798, 9.543, 11.137], [0.928, 6.899, 6.919], [2.892, 5.455, 8.497], [7.207, 5.324, 5.981], [7.114, 6.827, 13.982], [0.597, 6.538, 16.548], [1.655, 6.026, 17.739], [0.209, 8.059, 16.895], [10.148, 1.828, 18.009], [1.337, -0.516, 21.764], [10.082, 7.589, 23.774], [6.596, 5.925, 20.122], [7.852, 4.286, 16.024], [3.084, 0.9, 22.248], [0.504, 1.655, 12.741], [1.12, 0.348, 17.75], [6.586, -0.47, 23.719], [2.834, 8.838, 19.277], [10.082, 6.149, 22.251], [8.064, 8.121, 18.645], [6.85, -0.031, 15.064], [6.566, 6.926, 18.168], [4.833, 7.263, 21.961], [7.789, 5.291, 17.846], [1.318, -0.434, 19.642], [8.955, 2.376, 16.432], [4.834, 8.736, 23.349], [8.345, 4.735, 21.765], [3.084, -0.469, 23.721], [8.331, 7.261, 21.963], [5.039, 9.57, 16.095], [5.166, 8.122, 19.055], [10.108, 9.826, 14.778], [6.58, 7.589, 23.777], [4.833, 2.015, 21.957], [6.585, 4.78, 23.72], [4.834, 3.486, 23.348], [1.432, 4.733, 19.511], [8.808, 3.956, 14.217], [10.087, 4.78, 23.724], [3.084, 4.781, 23.722], [3.085, 7.591, 23.775], [8.345, -0.517, 21.765], [1.336, 4.733, 21.765], [10.086, -0.471, 23.722], [10.251, 5.369, 14.123], [8.702, 2.762, 19.059], [8.334, 2.012, 21.962], [6.49, 8.118, 16.542], [10.141, 0.829, 20.036], [0.798, 3.369, 18.251], [1.333, 7.262, 21.964], [10.3, 6.29, 12.27], [3.37, 7.219, 18.318], [3.082, 6.151, 22.25], [6.581, 6.15, 22.251], [1.334, 8.736, 23.35], [6.316, 3.184, 16.369], [6.27, 3.347, 19.479], [8.647, 0.13, 17.869], [4.839, -0.512, 21.764], [10.086, 2.339, 23.772], [8.334, 8.735, 23.35], [6.582, 2.34, 23.774], [1.337, 2.012, 21.961], [1.336, 3.485, 23.35], [8.652, 9.681, 19.7], [3.086, 2.34, 23.774], [-0.137, 8.756, 19.833], [4.77, 4.563, 19.698], [6.583, 0.902, 22.249], [10.044, 5.425, 20.03], [4.78, 5.734, 17.977], [8.337, 3.485, 23.349], [4.706, -0.498, 19.647], [6.6, 0.307, 20.023], [8.207, 4.538, 19.676], [10.085, 0.899, 22.248], [4.835, 4.736, 21.763], [3.046, 6.083, 20.081], [1.68, 9.768, 15.752], [6.789, 5.855, 15.228], [1.917, 8.565, 12.752], [8.652, 8.879, 16.383], [3.126, 3.574, 19.498], [1.098, 3.983, 13.936], [6.881, 1.751, 17.982], [3.117, 0.673, 20.154], [8.708, 7.19, 14.047], [5.052, 0.22, 17.728], [3.531, 8.227, 16.57], [9.283, 1.472, 14.333], [9.838, 5.523, 16.211], [3.693, -0.03, 15.103], [10.152, 8.753, 12.725], [0.706, 1.756, 10.426], [3.282, 2.421, 16.906], [3.857, 5.465, 14.936]]}, "notes_on_the_results": {"known_limit": "Where our DFT code holds a lanthanide's 4f shell in the core, it uses pslibrary's PAW files with an added f projector. That projector was set by agreement with VASP, so a repeat in VASP isn't wholly independent. "}, "run_times": ["melt and quench of 2 cells with the learned potential PET-MAD, 64 runs (162 atoms): 2,104 to 6,999 s each on 4 vCPUs (AMD EPYC, Intel Xeon).", "r²SCAN relaxation in our DFT code, 127 runs (162 atoms): 196 to 1,359 s each on 16 vCPUs (AMD EPYC, Intel Xeon).", "HSE06 single point in our DFT code, 4 runs (162 atoms): 490 to 1,117 s each on 16 vCPUs (AMD EPYC, Intel Xeon)."]}